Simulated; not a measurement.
{"formula": "YCoFeO5", "space_group": "P2_1/c", "property": "relaxed structure and formation energy", "method": {"name": "r²SCAN+U (U = 2.3 eV on Co and 2.5 eV on Fe)", "program": "dft", "known_error": "On oxides and halides with a U in our tests, it missed measured formation enthalpies by 0.03 eV per atom and volumes by 1% on average. Its competing phases and elements may have used any of our builds. Put on one zero, their energies agreed within 0.13 meV per atom in nine of ten, but about one magnetic run in fifty ended in another state."}, "notes": ["A learned potential took the relaxation's first steps, and DFT finished it. No distortion of lower symmetry was looked for, except any that an order of spins or orbitals brings, so the crystal may be unstable against one.", "The hull is built from a list of measured and predicted phases of these elements, in the same method. Most of those were relaxed by a learned potential and then loosely by DFT, which in a few left the potential's cell as it was.", "The energies of the metals with a U, and of O₂, F₂ and Cl₂, each have a shift that is fitted to measured formation enthalpies.", "A label such as O1 counts that element's sites, in the structure's order.", "The formation energy is relative to hcp Y (ferromagnetic in r²SCAN, unlike the real metal; the moments lower that metal by about 40 meV per Y atom), Co's fitted energy, Fe's fitted energy and O₂'s fitted energy.", "Our list of phases has no other structure of this formula, so none was compared.", "Its gap is called direct or indirect in the zone of the magnetic cell, which is twice as large as the crystal's primitive cell and folds its bands.", "In our tests on oxides, the gap in r²SCAN with a U missed measured ones by 0.5 eV on average, and was about as often too wide as too narrow.", "r²SCAN+U can choose the wrong magnetic order, or give one to a crystal that really has none.", "With a U, an order of the d orbitals can distort a crystal far more than it really does."], "caution": "Some of these results are doubtful; see the notes after them.", "structure": {"cell": {"a": 5.674, "b": 7.24, "c": 8.473, "beta": 90.16}, "sites": [["Y", "4e", 0.0017, 0.1351, 0.1698], ["Co", "4e", 0.25, 0.501, 0.9998], ["Fe", "4e", 0.4994, 0.1116, 0.8539], ["O", "4e", 0.0054, 0.1583, 0.4438], ["O", "4e", 0.241, 0.1031, 0.7027], ["O", "4e", 0.2434, 0.6036, 0.7985], ["O", "4e", 0.2664, 0.5005, 0.5002], ["O", "4e", 0.4954, 0.6478, 0.0663]], "relaxed_in": "r²SCAN+U (U = 2.3 eV on Co and 2.5 eV on Fe)", "before_relaxation": {"source": "a guess, made by putting other elements into another crystal's structure, and relaxing or resizing it with learned potentials", "space_group": "Pbam", "cell": {"a": 7.217, "b": 8.319, "c": 5.606}, "sites": [["Y", "4g", 0.1435, 0.3261, 0], ["Co", "4e", 0, 0, 0.2538], ["Fe", "4h", 0.1065, 0.6467, 0.5], ["O", "4f", 0, 0.5, 0.2795], ["O", "4g", 0.1638, 0.0536, 0], ["O", "4h", 0.1573, 0.0634, 0.5], ["O", "8i", 0.0987, 0.7891, 0.2489]]}}, "values": {"formation_energy_eV_per_atom": -2.168, "energy_above_hull_meV_per_atom": 8, "band_gap_eV": 1.02, "gap_is_direct": true, "least_direct_gap_eV": 1.02, "density_g_per_cm3": 5.41, "volume_Å3_per_atom": 10.88, "magnetic_order": "antiferromagnetic", "kind_of_order_is_decided_in_this_method": true, "net_moment_μB_per_formula_unit": 0.0, "dimensions_of_bonding": 3, "is_polar": false, "nearest_neighbours_Å": {"Co–O": 1.84, "Fe–O": 1.87, "Y–O": 2.3}, "neighbours": {"Y": "8 O at 2.30 to 2.46 Å", "Co": "6 O at 1.84 to 1.90 Å [CoO₆ octahedron, angles 81 to 99°]", "Fe": "5 O at 1.87 to 1.99 Å [FeO₅ square pyramid]", "O1": "2 Co at 1.86 and 1.90 Å (98° apart) and 2 Y at 2.33 and 2.43 Å", "O2 and O3": "1 Co at 1.86 to 1.88 Å, 1 Fe at 1.95 Å (Co–O–Fe 126 to 127°) and 2 Y at 2.35 to 2.46 Å", "O4": "2 Fe at 1.98 and 1.99 Å (96° apart) and 2 Y at 2.30 and 2.31 Å", "O5": "2 Co at 1.84 and 1.89 Å and 1 Fe at 1.87 Å"}, "shortest_distances_of_other_pairs_Å": {"Co–Co": 2.84, "Fe–Fe": 2.96, "Y–Co": 3.28, "Y–Fe": 3.35, "Co–Fe": 3.38, "Y–Y": 3.48}, "lowest_mixture_of_other_formulas": [{"formula": "YFeO3", "space_group": "Pnma", "share_of_atoms": 0.625, "formation_energy_eV_per_atom": -2.871, "structure_is_from": "the Materials Project"}, {"formula": "Co3O4", "space_group": "Fd-3m", "share_of_atoms": 0.292, "formation_energy_eV_per_atom": -1.309, "structure_is_from": "the Materials Project"}, {"formula": "O2", "share_of_atoms": 0.083}], "energy_above_that_mixture_meV_per_atom": 8}, "notes_on_the_results": {"notes": ["The crystal's structure is within 0.1 Å of space group Pbam.", "The crystal's relaxation began in space group Pbam with 32 atoms in the primitive cell, and didn't keep that symmetry.", "Through its 8 O, Y shares edges with 3 Y, 4 Co and 2 Fe, and corners with 2 Y and 4 Fe. Through its 6 O, Co shares edges with 4 Y and 2 Co, and corners with 4 Fe. Through its 5 O, Fe shares edges with 2 Y and 1 Fe, and corners with 4 Y and 4 Co.", "The relaxed crystal is itself among the listed phases, one built by analogy with a form of YMnFeO₅.", "Occupations of the d shells' natural orbitals, out of 1 for each spin, with U = 2.3 eV on Co and 2.5 eV on Fe: Co, majority 1.00 × 2, 0.99, 0.55, 0.50 and minority 0.99 × 2, 0.50, 0.34, 0.21; Fe, majority 1.00, 0.99 × 2, 0.98 × 2 and minority 0.28, 0.21, 0.15, 0.12, 0.08.", "The electrons with a U may settle in several states, and this is the lowest that a search found in this cell. The orbitals with a U have less symmetry than the starting structure, and the atoms were free to follow."]}, "run_times": {"relaxation_and_ground_state": ["The learned potential PET-OMat, first guess at the structure, which DFT may not use (32 atoms): 12 s on 4 vCPUs (AMD EPYC).", "r²SCAN+U single point, 2 runs (32 atoms, 24 k-points, spin-polarised): 27 to 46 s each on 4 vCPUs (AMD EPYC).", "r²SCAN+U single point, 70 runs: from 10 s (32 atoms, 48 k-points, light settings) to 74 s (64 atoms, 64 k-points, spin-polarised) on 16 vCPUs (AMD EPYC), summing to 38 min.", "r²SCAN+U search for the lowest filling of the orbitals, 4 runs (spin-polarised, light settings): from 66 s (64 atoms, 4 k-points) to 29 min (32 atoms, 8 k-points) on 4 vCPUs (AMD EPYC), summing to 60 min.", "r²SCAN+U relaxation, 12 runs: from 38 s (32 atoms, 48 k-points, spin-polarised, 2 steps) to 2.8 min (32 atoms, 112 k-points, spin-polarised, 12 steps) on 16 vCPUs (AMD EPYC), summing to 15 min.", "r²SCAN+U single point with band energies, 4 runs (64 atoms, 64 k-points, spin-polarised): from 92 s (bands at 19 k-points) to 2.3 min (bands at 59 k-points) on 16 vCPUs (AMD EPYC), summing to 7.0 min.", "Together these used 20 vCPU-hours."]}}